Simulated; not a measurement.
{"formula": "C13H9AuCl3N", "space_group": "P-1", "property": "effective masses", "method": {"name": "r²SCAN+rVV10 without spin–orbit coupling or phonons, as the bare bands' conductivity masses, averaged over each edge's carriers at 300 K", "program": "The DFT code and BoltzTraP2 26.3.1"}, "notes": ["A carrier's mass is the harmonic mean over directions.", "The distance to the next band is the least at one k-point, among the states within 0.1 eV of the edge.", "A density-of-states mass gives the effective density of states at 300 K, and can lie under the conductivity mass where a band isn't parabolic.", "Spin–orbit coupling on its heavy atoms can change the masses markedly.", "Coordinates of k are in the reciprocal axes of the conventional cell."], "caution": "Some of these results are doubtful; see the notes after them.", "values": {"electron_mass_mₑ": 1.2, "electron_masses_by_direction_mₑ": {"along a": 0.46, "at 18° from [1−1−1]": 4.3, "at 10° from [01−1]": 34}, "electron_density_of_states_mass_mₑ": 2.8, "effective_density_of_conduction_states_at_300_K_per_cm3": 1.2e+20, "conduction_bottom_at": "Γ", "distance_to_the_next_conduction_band_eV": 0.03, "hole_mass_mₑ": 17, "hole_masses_by_direction_mₑ": {"at 18° from [1−10]": 10, "at 18° from [11−1]": 22, "at 18° from c": 33}, "hole_density_of_states_mass_mₑ": 13, "effective_density_of_valence_states_at_300_K_per_cm3": 1.2e+21, "valence_top_at": "zone-boundary point k = (0.5, 0, 0)", "distance_to_the_next_valence_band_eV": 0.0}, "structure": {"cell": {"a": 7.557, "b": 9.228, "c": 10.576, "alpha": 68.83, "beta": 81.9, "gamma": 69.59}, "sites": [["N", "2i", 0.2161, 0.0624, 0.1819], ["H", "2i", 0.0461, 0.641, 0.8928], ["H", "2i", 0.1051, 0.6251, 0.2946], ["H", "2i", 0.14, 0.1018, 0.748], ["H", "2i", 0.1956, 0.5011, 0.1142], ["H", "2i", 0.298, 0.5346, 0.7024], ["H", "2i", 0.3587, 0.8588, 0.9047], ["H", "2i", 0.3904, 0.8823, 0.418], ["H", "2i", 0.382, 0.3931, 0.5325], ["H", "2i", 0.4347, 0.3882, 0.9332], ["Au", "2i", 0.134, 0.1768, 0.3261], ["C", "2i", 0.0041, 0.6987, 0.9699], ["C", "2i", 0.0367, 0.6912, 0.1975], ["C", "2i", 0.0873, 0.6203, 0.0943], ["C", "2i", 0.0984, 0.1584, 0.826], ["C", "2i", 0.134, 0.1445, 0.0587], ["C", "2i", 0.1858, 0.0715, 0.9542], ["C", "2i", 0.3186, 0.9155, 0.9828], ["C", "2i", 0.345, 0.9098, 0.2115], ["C", "2i", 0.3988, 0.8315, 0.1102], ["C", "2i", 0.3956, 0.4103, 0.7295], ["C", "2i", 0.4276, 0.825, 0.3406], ["C", "2i", 0.4458, 0.3305, 0.6316], ["C", "2i", 0.4708, 0.3303, 0.8559], ["Cl", "2i", 0.0343, 0.3195, 0.4737], ["Cl", "2i", 0.1506, 0.8688, 0.65], ["Cl", "2i", 0.417, 0.2271, 0.2972]], "relaxed_in": "r²SCAN+rVV10", "starting_structure": "a measured one from the Crystallography Open Database"}, "ground_state": {"method": "r²SCAN+rVV10", "program": "dft", "energy_above_hull_meV_per_atom": 206, "magnetic_order": "none"}, "notes_on_the_results": {"notes": ["The remaining notes are on the crystal's structure and ground state.", "Its volume ends 6% smaller than in the measured structure from which it began. The calculation leaves out thermal and zero-point expansion.", "In our tests on crystals of molecules, so narrow a gap in r²SCAN+rVV10 was typically 25 to 40% narrower than HSE06's."], "on_the_method": {"known_error": "We have no test on crystals of molecules or on bands as narrow as its holes', whose masses depend strongly on the functional, and whose real carriers often hop as small polarons."}}, "run_times": {"this_property": ["r²SCAN+rVV10 single point with band energies, 6 runs (54 atoms, 18 k-points): from 8 s (bands at 1 k-point) to 77 s (bands at 262 k-points) on 16 vCPUs (Intel Xeon), summing to 5.3 min.", "BoltzTraP2, band interpolation and Boltzmann transport (54 atoms, 4 bands, 555 irreducible k-points): 5 s on 4 vCPUs (AMD EPYC).", "Together these used 85 vCPU-minutes."]}}